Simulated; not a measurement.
{"formula": "Ta2N", "space_group": "P-31m", "property": "relaxed structure and formation energy", "method": {"name": "r²SCAN", "program": "dft", "known_error": "On compounds other than oxides and halides in our tests, it missed measured formation enthalpies by 0.06 eV per atom and volumes by 1.6% on average."}, "notes": ["A learned potential took the relaxation's first steps, and DFT finished it. No distortion of lower symmetry was looked for, except any that an order of spins or orbitals brings, so the crystal may be unstable against one.", "The values with spin–orbit coupling rest on a further run, with no atom moved. All the others leave it out.", "The hull is built from a list of measured and predicted phases of these elements, in the same method. Most of those were relaxed by a learned potential and then loosely by DFT, which in a few left the potential's cell as it was.", "In our tests the cohesive energies of 22 transition metals missed by 0.4 eV per atom on average, and a compound carries its elements' errors in proportion.", "The states at the Fermi level are averaged over about 0.1 eV.", "A label such as N1 counts that element's sites, in the structure's order.", "The formation energy is relative to bcc Ta and N₂ molecules."], "values": {"formation_energy_eV_per_atom": -1.035, "energy_above_hull_meV_per_atom": 0, "cohesive_energy_eV_per_atom": 7.94, "band_gap_eV": 0.0, "states_at_fermi_level_per_eV_per_atom": 0.29, "unenhanced_sommerfeld_coefficient_mJ_per_K2_per_mol_of_atoms": 0.69, "density_g_per_cm3": 15.67, "volume_Å3_per_atom": 13.28, "magnetic_order": "none", "formation_energy_with_spin_orbit_eV_per_atom": -1.037, "band_gap_with_spin_orbit_eV": 0.0, "states_at_fermi_level_with_spin_orbit_per_eV_per_atom": 0.31, "dimensions_of_bonding": 3, "is_polar": false, "nearest_neighbours_Å": {"Ta–N": 2.14}, "neighbours": {"Ta": "3 N (1 at 2.14 and 2 at 2.16 Å) and 12 Ta (3 at 3.00 and 9 at 3.06 Å)", "N1": "6 Ta at 2.14 Å [NTa₆ octahedron]", "N2": "6 Ta at 2.16 Å [NTa₆ octahedron]"}, "lowest_mixture_of_other_formulas": [{"formula": "TaN", "space_group": "P-62m", "share_of_atoms": 0.571, "formation_energy_eV_per_atom": -1.359, "structure_is_from": "the Materials Project"}, {"formula": "Ta8N", "space_group": "P4_2/mnm", "share_of_atoms": 0.429, "formation_energy_eV_per_atom": -0.345, "structure_is_by_analogy": true}], "energy_above_that_mixture_meV_per_atom": -111}, "measured": ["Measured on Ta2N (hexagonal, P63/mmc): band gap 0 eV (metallic, no gap).", "Measured on Ta2N (phase not stated): band gap 0 eV (metallic, no gap).", "Measured on Ta2N (P63/mmc): cohesive energy 7.98 eV per atom (atomization enthalpy at 298 K, thermochemical cycle).", "Measured on Ta2N (hexagonal): density 15.8 g/cm³.", "Measured on Ta2N (hexagonal, P63/mmc): density 15600 kg/m³, or 15.6 g/cm³.", "Measured on Ta2N (hexagonal, P63/mmc): density 15600 kg/m³.", "Measured: formation enthalpy -270.7 kJ/mol (298.15 K, combustion bomb calorimetry)."], "structure": {"cell": {"a": 5.292, "c": 4.928}, "sites": [["Ta", "6k", 0.3333, 0, 0.2466], ["N", "1a", 0, 0, 0], ["N", "2d", "1/3", "2/3", 0.5]], "relaxed_in": "r²SCAN", "before_relaxation": {"source": "a calculated one from the Materials Project", "space_group": "P-31m", "cell": {"a": 5.297, "c": 4.939}, "sites": [["Ta", "6k", 0.3336, 0, 0.2464], ["N", "1a", 0, 0, 0], ["N", "2d", "1/3", "2/3", 0.5]]}}, "notes_on_the_results": {"notes": ["Learned potentials relaxed some other structures of this formula and put them higher, and DFT didn't calculate them. The nearest is in space group P-3m1, and is estimated to lie about 120 meV per atom higher.", "The relaxed crystal is itself among the listed phases, one from the Materials Project, and the Materials Project or the COD lists a sample in its space group.", "No lower state came from starting with parallel spins."]}, "run_times": {"relaxation_and_ground_state": ["r²SCAN single point, 5 runs (9 atoms): from 4 s (7×7×7 k-mesh, light settings) to 27 s (96 k-points, spin-polarised) on 4 vCPUs, summing to 72 s.", "r²SCAN relaxation (9 atoms, 392 k-points, 6 steps): 28 s on 16 vCPUs (AMD EPYC).", "r²SCAN single point with band energies (9 atoms, 8×8×8 k-mesh, bands at 249 k-points): 9 s on 16 vCPUs (AMD EPYC).", "r²SCAN single point with density of states (9 atoms, 150 k-points, 1,200-point k-mesh for the density of states): 9 s on 4 vCPUs (Intel Xeon 6975P-C).", "r²SCAN+SOC single point with density of states (9 atoms, 150 k-points, 1,200-point k-mesh for the density of states): 4 s on one H100 GPU.", "Together these used 15 vCPU-minutes and 4 s of an H100."]}}